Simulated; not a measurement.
{"series": "Loss of a proton from Mo(VI) with n × acetate, at a net charge of 0", "what_changes": "the number of ligands, n", "about": "These values are gathered from the members' own records, and the series may have further members that aren't given here. A pair of members is compared in the methods that have both. The methods disagree on it if two put it in opposite orders, each by more than any stated margin, and it's otherwise too close to tell if one is within that margin. Signs are counted likewise. A percentage is null where the mean size is within the margin. Agreement between methods doesn't show that they're right.", "quantities": [{"quantity": "pKa, with 12 outer waters", "methods_and_checks": ["Single points in def2-TZVPD and SMD water, with any CCSD(T) in a local approximation (DLPNO) and near its basis limit, on B3LYP-D4's structures and vibrations of the lowest forms that a learned potential proposed, at 25 °C. Any CCSD(T) has ωB97M-V's outer waters. All methods share their arrangements, which scatter by about 6 kJ/mol a solute, so small differences between members may be chance. Against 183 pKa values of complexes and oxoacids that were measured, or follow from measured constants, ωB97M-V's values with 12 outer waters were 1.6 powers of ten off on average (26% of their mean size), with a mean error of −0.3. The other methods' average misses were: PBE0-D3(BJ) 2.2, r²SCAN-D4 2.6, CCSD(T) 2.1 (on 81). Between like-charged cases that differ only in the ion or the ligand, the 1548 changes were off by 55% of their measured mean size, and 90% of the 1221 of a power of ten or more had the right sign. Within one oxidation state, the 563 changes were off by 80% of their measured mean size, and 85% of the 362 of a power of ten or more had the right sign. The check of ωB97M-V, whose marks were 2 powers of ten, 50% and 85%, was missed. ", {"for": ["n = 2"], "about": "The local approximation can err more for a metal's oxo ions than for other species. On seven such reactions it was within 0.04 eV of canonical CCSD(T) for four, and off by 1.0, 2.2 and 2.3 powers of ten for the rest, the last being for HMnO₄'s pKa with no outer waters, which it puts at −2.0 against the canonical −4.3 (about 50% off)."}], "members": [{"member": "n = 1", "note": "[MoO₂(C₂H₃O₂)(OH)(H₂O)₂] ⇌ [MoO₃(C₂H₃O₂)(H₂O)]⁻ + H₂O + H⁺.", "ωB97M-V": 3.4, "PBE0-D3(BJ)": 2.9, "r²SCAN-D4": 3.0}, {"member": "n = 2", "note": "[MoO₂(C₂H₃O₂)(C₂H₄O₂)(OH)(H₂O)] ⇌ [MoO₃(C₂H₃O₂)(C₂H₄O₂)]⁻ + H₂O + H⁺.", "ωB97M-V": 2.1, "PBE0-D3(BJ)": -0.4, "r²SCAN-D4": -0.7, "CCSD(T)": 2.6}], "agreement": {"margin": 0.5, "all methods": {"on_each_member's_sign": {"agree": 1, "disagree": 1}, "on_each_pair's_order": {"agree": 1, "disagree": 0}}, "PBE0-D3(BJ) against ωB97M-V": {"on_each_member's_sign": {"agree": 1, "disagree": 0, "too_close_to_tell": 1}, "on_each_pair's_order": {"agree": 1, "disagree": 0}, "mean_difference": -1.5, "mean_absolute_difference_as_percent_of_the_mean_size": 54.5, "mean_absolute_difference_in_changes_between_members_as_percent_of_their_mean_size": 153.8}, "r²SCAN-D4 against ωB97M-V": {"on_each_member's_sign": {"agree": 1, "disagree": 1}, "on_each_pair's_order": {"agree": 1, "disagree": 0}, "mean_difference": -1.6, "mean_absolute_difference_as_percent_of_the_mean_size": 58.2, "mean_absolute_difference_in_changes_between_members_as_percent_of_their_mean_size": 184.6}}}, {"quantity": "pKa, with no outer waters", "methods_and_checks": ["Single points in def2-TZVPD and SMD water, with any CCSD(T) in a local approximation (DLPNO) and near its basis limit, on B3LYP-D4's structures and vibrations of the lowest forms that a learned potential proposed, at 25 °C. Each species' form was chosen by ωB97M-V, allowing for outer waters, and so needn't be its lowest without them, or in another method. Against 184 pKa values of complexes and oxoacids that were measured, or follow from measured constants, ωB97M-V's values with no outer waters were 3.7 powers of ten off on average (61% of their mean size), with a mean error of −1.6. The other methods' average misses were: PBE0-D3(BJ) 3.7, r²SCAN-D4 3.6, LC-ωPBE-D3(BJ) 3.8, CCSD(T) 4.3 (on 98). Between like-charged cases that differ only in the ion or the ligand, the 1583 changes were off by 91% of their measured mean size, and 87% of the 1256 of a power of ten or more had the right sign. Within one oxidation state, the 564 changes were off by 118% of their measured mean size, and 85% of the 363 of a power of ten or more had the right sign. The check of ωB97M-V, whose marks were 2 powers of ten, 50% and 85%, was missed. ", "The local approximation can err more for a metal's oxo ions than for other species. On seven such reactions it was within 0.04 eV of canonical CCSD(T) for four, and off by 1.0, 2.2 and 2.3 powers of ten for the rest, the last being for HMnO₄'s pKa with no outer waters, which it puts at −2.0 against the canonical −4.3 (about 50% off)."], "members": [{"member": "n = 1", "note": "[MoO₂(C₂H₃O₂)(OH)(H₂O)₂] ⇌ [MoO₃(C₂H₃O₂)]⁻ + 2 H₂O + H⁺.", "ωB97M-V": -2.7, "PBE0-D3(BJ)": -1.3, "r²SCAN-D4": -0.1, "LC-ωPBE-D3(BJ)": -0.6, "CCSD(T)": -1.1}, {"member": "n = 2", "note": "[MoO₂(C₂H₃O₂)(C₂H₄O₂)(OH)(H₂O)] ⇌ [MoO₃(C₂H₃O₂)(C₂H₄O₂)]⁻ + H₂O + H⁺.", "ωB97M-V": -2.7, "PBE0-D3(BJ)": -1.2, "r²SCAN-D4": -2.8, "LC-ωPBE-D3(BJ)": -0.1, "CCSD(T)": -0.5}], "agreement": {"margin": 0.5, "all methods": {"on_each_member's_sign": {"agree": 0, "disagree": 0, "too_close_to_tell": 2}, "on_each_pair's_order": {"agree": 0, "disagree": 1}}, "PBE0-D3(BJ) against ωB97M-V": {"on_each_member's_sign": {"agree": 2, "disagree": 0}, "on_each_pair's_order": {"agree": 0, "disagree": 0, "too_close_to_tell": 1}, "mean_difference": 1.45, "mean_absolute_difference_as_percent_of_the_mean_size": 53.7, "mean_absolute_difference_in_changes_between_members_as_percent_of_their_mean_size": null}, "r²SCAN-D4 against ωB97M-V": {"on_each_member's_sign": {"agree": 1, "disagree": 0, "too_close_to_tell": 1}, "on_each_pair's_order": {"agree": 0, "disagree": 0, "too_close_to_tell": 1}, "mean_difference": 1.25, "mean_absolute_difference_as_percent_of_the_mean_size": 50.0, "mean_absolute_difference_in_changes_between_members_as_percent_of_their_mean_size": null}, "LC-ωPBE-D3(BJ) against ωB97M-V": {"on_each_member's_sign": {"agree": 1, "disagree": 0, "too_close_to_tell": 1}, "on_each_pair's_order": {"agree": 0, "disagree": 0, "too_close_to_tell": 1}, "mean_difference": 2.35, "mean_absolute_difference_as_percent_of_the_mean_size": 87.0, "mean_absolute_difference_in_changes_between_members_as_percent_of_their_mean_size": null}, "CCSD(T) against ωB97M-V": {"on_each_member's_sign": {"agree": 1, "disagree": 0, "too_close_to_tell": 1}, "on_each_pair's_order": {"agree": 0, "disagree": 0, "too_close_to_tell": 1}, "mean_difference": 1.9, "mean_absolute_difference_as_percent_of_the_mean_size": 70.4, "mean_absolute_difference_in_changes_between_members_as_percent_of_their_mean_size": null}}}]}